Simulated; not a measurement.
{"formula": "TaMo2O6", "space_group": "P4_2nm", "property": "band gap and magnetic moments under pressure", "method": {"name": "r²SCAN+U (U = 2.7 eV on Mo), from cells of slightly less and more volume with the shape and atoms relaxed, at 0 K", "program": "dft", "known_error": "In our tests of r²SCAN on nine mostly stiff crystals without moments, the gap's dE/d ln V was on average 1.0 eV from the measured one and its dE/dP 7 meV per GPa, though a soft crystal's error per GPa can be many times that, and those tests say nothing of a magnet's slopes."}, "notes": ["The slopes leave out spin–orbit coupling, which can change them.", "The remaining notes are on the crystal's structure and ground state.", "The gap in r²SCAN+U may be too narrow, but a U on Mo or W can also open a gap in a crystal that is really a metal.", "r²SCAN+U can choose the wrong magnetic order, or give one to a crystal that really has none.", "With a U, an order of the d orbitals can distort a crystal far more than it really does."], "caution": "Some of these results are doubtful; see the notes after them.", "structure": {"cell": {"a": 4.763, "c": 9.396}, "sites": [["Ta", "2a", 0, 0, 0], ["Mo", "2a", 0, 0, 0.3331], ["Mo", "2a", 0, 0, 0.664], ["O", "4c", 0.1898, 0.1898, 0.1588], ["O", "4c", 0.2012, 0.2012, 0.8394], ["O", "4c", 0.2064, 0.2064, 0.4931]], "relaxed_in": "r²SCAN+U (U = 2.7 eV on Mo)", "starting_structure": "a calculated one from the Alexandria database"}, "values": {"gap_slope_with_pressure_meV_per_GPa": -5.1, "gap_slope_with_log_volume_eV": 1.2, "least_direct_gap_slope_with_log_volume_eV": 1.47, "log_moment_slope_with_log_volume": 0.27, "hydrostatic_bulk_modulus_GPa": 237}, "ground_state": {"method": "r²SCAN+U", "program": "dft", "energy_above_hull_meV_per_atom": 16, "band_gap_eV": 0.94, "band_gap_with_spin_orbit_eV": 0.93, "magnetic_order": "antiferromagnetic"}, "notes_on_the_results": {"notes": ["With 2% less and more volume (steps of 0.02 in ln V), and the shape and atoms relaxed, in the same magnetic order, the pressure changes by +4.95 and −4.52 GPa, which is a bulk modulus of 237 GPa. Each 1% of volume changes a by 0.37% and c by 0.25%.", "The r²SCAN+U gap changes by −25 meV when squeezed and by +23 meV when stretched, so dE/d ln V is 1.20 eV and dE/dP is −5.1 meV per GPa.", "The least direct gap changes by −30 meV when squeezed and by +29 meV when stretched, so its dE/d ln V is 1.47 eV and its dE/dP is −6.2 meV per GPa.", "The integral of the spin density's size, which is 0.56 μB per atom, changes by −0.53% when squeezed and by +0.55% when stretched, so d ln m/d ln V is 0.27.", "Its elastic constants didn't settle whether the structure is mechanically stable, and these results are for it with its symmetry kept.", "The remaining notes are on the crystal's structure and ground state.", "The crystal's relaxation began in space group P4_2/mnm with 18 atoms in the primitive cell, and didn't keep that symmetry.", "A U works against bonds between atoms of Mo or W, and favours moments in their place: in our tests with r²SCAN, it removed the pairs of MoO₂'s measured structure, and took the real La₂Mo₂O₇ from 9 to 67 meV per atom above the hull. Here such atoms have moments and lie near enough to bond, so those moments, the structure and any gap may be false, and the crystal may seem more stable than it is."]}, "run_times": {"this_property": ["r²SCAN+U relaxation in a fixed cell, 5 runs (18 atoms, 192 k-points, spin-polarised): from 19 s (1 step) to 72 s (7 steps) on 16 vCPUs (AMD EPYC), summing to 3.7 min.", "r²SCAN+U single point with band energies, 3 runs (18 atoms, 192 k-points, bands at 41 k-points, spin-polarised): 24 to 29 s each on 16 vCPUs (AMD EPYC), summing to 79 s.", "Together these used 80 vCPU-minutes."]}}